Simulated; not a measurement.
{"formula": "HfAuZn", "space_group": "P6_3/mmc", "property": "optical response and colour of a metal", "method": {"name": "r²SCAN", "program": "dft", "known_error": "In our tests on 21 metals, its reflectance near 633 nm missed the measured one by 4 percentage points in the median, but by 19 to 28 in copper, TiN and AuAl₂, and in an earlier test by 38 in VN."}, "notes": ["The spectrum is that of independent particles, without local fields or spin–orbit coupling. The free electrons' damping isn't calculated, but taken as 0.1 eV. The transitions between bands are smeared by 0.1 eV, and their lifetimes, which would smooth peaks and dips, are left out.", "A reflectance is a flat surface's at normal incidence, and the colour is that of its mirror reflection in daylight. They and ε are means over polarisations. The film is free-standing and has that mean ε, and the sunlight is AM1.5G. The sphere is far smaller than the wavelength, and a value for a range is a mean over photon energy.", "r²SCAN puts the filled d bands of Au too high, so any transitions from them begin too low, in a true metal by some tenths of an eV.", "The lowest plasmon is taken as the first energy at which ε₁ rises through zero with an ε₂ under 2, or under 5 if that zero is sharp. The strongest peak of energy loss can lie far higher. Over 8 eV ε₁ often grazes zero, so the plasmon can be many eV wide, and another zero could have counted. Its energy hasn't been tested against measurement."], "caution": "The crystal's structure or ground state is in some doubt; see the notes after the results.", "values": {"unscreened_plasma_energy_of_free_electrons_eV": 4.93, "least_unscreened_plasma_energy_over_polarisations_eV": 4.15, "polarisation_of_plasmon_and_onset": "along c", "lowest_plasmon_eV": 13.19, "interband_onset_eV": null, "reflectance_percent": {"450 nm": 49, "550 nm": 52, "633 nm": 50, "650 nm": 50}, "permittivity_at_633_nm": {"ε1": 2.6, "ε2": 18}, "interband_ε2": {"0.5 eV": 74, "0.75 eV": 31, "1 eV": 21, "1.25 eV": 17, "1.5 eV": 14, "2 eV": 18, "3 eV": 14, "5 eV": 5.4}, "colour_CIELAB": {"L*": 77, "a*": -2, "b*": 3, "C*": 4}, "sunlight_absorbed_by_an_opaque_piece_percent": 43, "daylight_through_a_10_nm_film_percent": 26, "width_of_hyperbolic_range_eV": 0.0, "absorption_of_a_small_sphere_in_water_um2_per_um3": {"400 to 700 nm": 15, "700 to 1350 nm": 7.4}, "mean_interband_ε2_from_800_to_2500_nm": 27}, "structure": {"cell": {"a": 4.682, "c": 5.652}, "sites": [["Hf", "2c", "1/3", "2/3", 0.25], ["Au", "2d", "1/3", "2/3", 0.75], ["Zn", "2a", 0, 0, 0]], "relaxed_in": "r²SCAN", "starting_structure": "a calculated one, made by putting other elements into a structure from the Materials Project or the Crystallography Open Database and relaxing it with the learned potential PET-OMat"}, "ground_state": {"method": "r²SCAN", "program": "dft", "energy_above_hull_meV_per_atom": 57, "magnetic_order": "none"}, "notes_on_the_results": {"notes": ["The free electrons' plasma energy is 4.93 eV (4.2 across c and 6.2 along c). The plasmon is given for light polarised along c, where the crystal conducts best. That polarisation's ε₁ first rises through zero at 1.55 eV, but with an ε₂ of 21 that is too damped to count as a plasmon. The lowest zero that is sharp, or has little loss, is the plasmon at 13.19 eV.", "Up to 8 eV, the mean ε₂ of the transitions between bands has local peaks of 18 at 2.0 eV and 8.8 at 6.1 eV. For light polarised along c, the ε₂ of the transitions between bands is already over 1 at 0.3 eV, the lowest energy that is looked at, so no onset is given. A clear window, in which it stays under 1 just above the plasmon, is looked for only where the plasmon lies under 5 eV.", "At 633 nm, by axis, ε is 6.9 + 16i across c and −6.1 + 22i along c. Depending on the polarisation, it reflects 45% across c and 61% along c, a contrast of 16 points.", "Between 0.5 and 5 eV, a small sphere of it in water absorbs with its most prominent peak at 4.82 eV, where its cross-section for each volume is 84 μm² per μm³ and ε is −2.0 + 4.8i for the polarisation that absorbs most. The sphere's plasmon needs ε₁ near −3.5 and a small ε₂.", "From 1.71 eV to 3.87 eV, ε₁ is negative for one polarisation and positive for another, and that is the widest of several such stretches. But to count as hyperbolic it has to be larger in size than ε₂ in both, and no such range is 0.05 eV wide. Within that stretch it comes nearest at 2.32 eV, where ε is 5.9 + 16i across c and −10 + 15i along c.", "The remaining notes are on the crystal's structure and ground state.", "The crystal's relaxation moved far from the starting structure.", "The crystal's relaxation began in space group Cmcm with 6 atoms in the primitive cell, and ended within 0.03 Å of the higher symmetry of space group P6_3/mmc.", "The crystal lies 57 meV per atom above another structure of this formula, one from OQMD in space group P-62m."]}, "run_times": {"this_property": ["r²SCAN single point with independent-particle optics (6 atoms, 576 k-points, 288-point k-mesh for the optics, 102 bands, k·p interpolation between the k-points): 2.2 min on 4 vCPUs (Intel Xeon)."]}}